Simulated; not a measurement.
{"formula": "Ti5AlSb3", "space_group": "P6_3/mcm", "property": "relaxed structure and formation energy", "method": {"name": "r²SCAN", "program": "dft", "known_error": "On compounds other than oxides and halides in our tests, it missed measured formation enthalpies by 0.06 eV per atom and volumes by 1.6% on average. Its competing phases and elements may have used any of our builds. Put on one zero, their energies agreed within 0.13 meV per atom in nine of ten, but about one magnetic run in fifty ended in another state."}, "notes": ["A learned potential took the relaxation's first steps, and DFT finished it. No distortion of lower symmetry was looked for, except any that an order of spins or orbitals brings, so the crystal may be unstable against one.", "The values with spin–orbit coupling rest on a further run, with no atom moved. All the others leave it out.", "The hull is built from a list of measured and predicted phases of these elements, in the same method. Most of those were relaxed by a learned potential and then loosely by DFT, which in a few left the potential's cell as it was.", "In our tests the cohesive energies of 22 transition metals missed by 0.4 eV per atom on average, and a compound carries its elements' errors in proportion.", "The states at the Fermi level are averaged over about 0.1 eV.", "A label such as Ti1 counts that element's sites, in the structure's order.", "The formation energy is relative to ω-Ti (lower in r²SCAN than its usual form), fcc Al and rhombohedral Sb.", "Our list of phases has no other structure of this formula, so none was compared."], "values": {"formation_energy_eV_per_atom": -0.562, "energy_above_hull_meV_per_atom": 0, "cohesive_energy_eV_per_atom": 4.41, "band_gap_eV": 0.0, "states_at_fermi_level_per_eV_per_atom": 0.59, "unenhanced_sommerfeld_coefficient_mJ_per_K2_per_mol_of_atoms": 1.38, "density_g_per_cm3": 6.51, "volume_Å3_per_atom": 17.9, "magnetic_order": "none", "formation_energy_with_spin_orbit_eV_per_atom": -0.56, "band_gap_with_spin_orbit_eV": 0.0, "states_at_fermi_level_with_spin_orbit_per_eV_per_atom": 0.57, "dimensions_of_bonding": 3, "is_polar": false, "nearest_neighbours_Å": {"Ti–Al": 2.63, "Ti–Ti": 2.75, "Ti–Sb": 2.81}, "neighbours": {"Ti1": "8 Ti (2 at 2.75 and 6 at 3.32 Å) and 6 Sb at 2.90 Å", "Ti2": "2 Al at 2.63 Å, 5 Sb (1 at 2.81, 2 at 2.82 and 2 at 2.91 Å) and 4 Ti at 3.32 Å", "Al": "6 Ti at 2.63 Å and 2 Al at 2.75 Å", "Sb": "9 Ti at 2.81 to 2.91 Å and 2 Sb at 3.33 Å"}, "shortest_distances_of_other_pairs_Å": {"Al–Sb": 3.46}, "lowest_mixture_of_other_formulas": [{"formula": "Ti5AlSb2", "space_group": "I4/mcm", "share_of_atoms": 0.533, "formation_energy_eV_per_atom": -0.568, "structure_is_from": "OQMD"}, {"formula": "TiSb", "space_group": "P6_3/mmc", "share_of_atoms": 0.4, "formation_energy_eV_per_atom": -0.567, "structure_is_from": "the Materials Project"}, {"formula": "TiAl2", "space_group": "I4_1/amd", "share_of_atoms": 0.067, "formation_energy_eV_per_atom": -0.471, "structure_is_from": "the Materials Project"}], "energy_above_that_mixture_meV_per_atom": 0}, "structure": {"cell": {"a": 8.22, "c": 5.507}, "sites": [["Ti", "4d", "1/3", "2/3", 0], ["Ti", "6g", 0.2723, 0, 0.25], ["Al", "2b", 0, 0, 0], ["Sb", "6g", 0.6139, 0, 0.25]], "relaxed_in": "r²SCAN", "before_relaxation": {"source": "a guess, made by putting other elements into another crystal's structure, and relaxing or resizing it with learned potentials", "space_group": "P6_3/mcm", "cell": {"a": 8.264, "c": 5.522}, "sites": [["Ti", "4d", "1/3", "2/3", 0], ["Ti", "6g", 0.2704, 0, 0.25], ["Al", "2b", 0, 0, 0], ["Sb", "6g", 0.6113, 0, 0.25]]}}, "notes_on_the_results": {"notes": ["The relaxed crystal is itself among the listed phases, one built by analogy with a form of Zr₅AlSb₃.", "No lower state came from starting with parallel or opposed spins."]}, "run_times": {"relaxation_and_ground_state": ["The learned potential PET-MAD, first guess at the structure, which DFT may not use (18 atoms): 9 s on 4 vCPUs (Intel Xeon).", "r²SCAN single point, 5 runs (18 atoms): from 13 s (175 k-points, light settings) to 27 s (324 k-points) on 4 vCPUs (AMD EPYC), summing to 95 s.", "r²SCAN single point, 8 runs (spin-polarised, light settings): from 11 s (18 atoms, 175 k-points) to 66 s (36 atoms, 126 k-points) on 16 vCPUs (AMD EPYC), summing to 3.1 min.", "r²SCAN relaxation (18 atoms, 175 k-points, 5 steps): 9 s on 16 vCPUs (AMD EPYC).", "r²SCAN single point with band energies (18 atoms, 175 k-points, bands at 78 k-points): 18 s on 16 vCPUs (AMD EPYC).", "r²SCAN single point with density of states (18 atoms, 96 k-points, 768-point k-mesh for the density of states): 14 s on 16 vCPUs (AMD EPYC).", "r²SCAN+SOC single point with density of states (18 atoms, 96 k-points, 768-point k-mesh for the density of states): 47 s on 16 vCPUs (AMD EPYC).", "Together these used 81 vCPU-minutes."]}}